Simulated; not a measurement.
{"formula": "Ca2Pd4AlGe3", "space_group": "P-4m2", "property": "optical response and colour of a metal", "method": {"name": "r²SCAN", "program": "dft", "known_error": "In our tests on 21 metals, its reflectance near 633 nm missed the measured one by 4 percentage points in the median, but by 19 to 28 in copper, TiN and AuAl₂, and in an earlier test by 38 in VN."}, "notes": ["The spectrum is that of independent particles, without local fields or spin–orbit coupling. The free electrons' damping isn't calculated, but taken as 0.1 eV. The transitions between bands are smeared by 0.1 eV, and their lifetimes, which would smooth peaks and dips, are left out.", "A reflectance is a flat surface's at normal incidence, and the colour is that of its mirror reflection in daylight. They and ε are means over polarisations. The film is free-standing and has that mean ε, and the sunlight is AM1.5G. The sphere is far smaller than the wavelength, and a value for a range is a mean over photon energy.", "The lowest plasmon is taken as the first energy at which ε₁ rises through zero with an ε₂ under 2, or under 5 if that zero is sharp. The strongest peak of energy loss can lie far higher. Over 8 eV ε₁ often grazes zero, so the plasmon can be many eV wide, and another zero could have counted. Its energy hasn't been tested against measurement."], "values": {"unscreened_plasma_energy_of_free_electrons_eV": 4.99, "least_unscreened_plasma_energy_over_polarisations_eV": 3.84, "polarisation_of_plasmon_and_onset": "across c", "lowest_plasmon_eV": 13.12, "interband_onset_eV": null, "reflectance_percent": {"450 nm": 55, "550 nm": 69, "633 nm": 66, "650 nm": 66}, "permittivity_at_633_nm": {"ε1": -10, "ε2": 13}, "interband_ε2": {"0.5 eV": 90, "0.75 eV": 53, "1 eV": 27, "1.25 eV": 21, "1.5 eV": 17, "2 eV": 12, "3 eV": 4.6, "5 eV": 6.3}, "plasmonic_quality_−ε1/ε2_at_633_nm": 0.81, "colour_CIELAB": {"L*": 86, "a*": -5, "b*": 12, "C*": 13}, "sunlight_absorbed_by_an_opaque_piece_percent": 31, "daylight_through_a_10_nm_film_percent": 38, "width_of_hyperbolic_range_eV": 0.0, "absorption_of_a_small_sphere_in_water_um2_per_um3": {"400 to 700 nm": 35, "700 to 1350 nm": 5.1}, "mean_interband_ε2_from_800_to_2500_nm": 39}, "structure": {"cell": {"a": 4.208, "c": 10.518}, "sites": [["Ca", "2g", 0, 0.5, 0.2482], ["Pd", "1a", 0, 0, 0], ["Pd", "1b", 0.5, 0.5, 0], ["Pd", "2g", 0, 0.5, 0.6345], ["Al", "1c", 0.5, 0.5, 0.5], ["Ge", "1d", 0, 0, 0.5], ["Ge", "2g", 0, 0.5, 0.8698]], "relaxed_in": "r²SCAN", "starting_structure": "a calculated one from the Alexandria database"}, "ground_state": {"method": "r²SCAN", "program": "dft", "energy_above_hull_meV_per_atom": 60, "magnetic_order": "none"}, "notes_on_the_results": {"notes": ["The free electrons' plasma energy is 4.99 eV (5.5 across c and 3.8 along c). The plasmon is given for light polarised across c, where the crystal conducts best. That polarisation's ε₁ first rises through zero at 3.74 eV, but with an ε₂ of 5.3 that is too damped to count as a plasmon. The lowest zero that is sharp, or has little loss, is the plasmon at 13.12 eV. By axis, the lowest plasmons are: none under 8 eV (a zero at 3.74 eV is too damped) across c and 3.17 eV along c.", "Up to 8 eV, the mean ε₂ of the transitions between bands has a local peak of 6.4 at 4.1 eV. For light polarised across c, the ε₂ of the transitions between bands is already over 1 at 0.3 eV, the lowest energy that is looked at, so no onset is given. A clear window, in which it stays under 1 just above the plasmon, is looked for only where the plasmon lies under 5 eV.", "At 633 nm, by axis, ε is −6.7 + 13i across c and −17 + 11i along c. Depending on the polarisation, it reflects 59% across c and 79% along c, a contrast of 19 points by the unrounded values.", "Between 0.5 and 5 eV, a small sphere of it in water absorbs with its most prominent peak at 2.89 eV, where its cross-section for each volume is 71 μm² per μm³ and ε is −3.3 + 2.9i for the polarisation that absorbs most. The sphere's plasmon needs ε₁ near −3.5 and a small ε₂.", "From 5.09 eV to 6.85 eV, ε₁ is negative for one polarisation and positive for another, and that is the widest of several such stretches. But to count as hyperbolic it has to be larger in size than ε₂ in both, and no such range is 0.05 eV wide. Within that stretch it comes nearest at 5.92 eV, where ε is 0.77 + 5.1i across c and −1.7 + 4.6i along c."]}, "run_times": {"this_property": ["r²SCAN single point with independent-particle optics (10 atoms, 300 k-points, 75-point k-mesh for the optics, 158 bands, k·p interpolation between the k-points): 1.7 min on 4 vCPUs (AMD EPYC)."]}}